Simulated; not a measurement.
{"formula": "Sr2CuO2(CO3)", "space_group": "I4/m", "property": "orbital make-up of the electronic states", "method": {"name": "r²SCAN+U (U = 3 eV on Cu), with Löwdin's projections of the states", "program": "our DFT code", "known_error": "In our tests on eleven compounds of Cr to Ni, VASP's U, which acts on other orbitals than our DFT code's, gave the d states 1 to 9 points more of the valence edge, in one made the lowest empty state another band's, and moved the d states' centre up by up to 0.4 eV and the anion's p down by up to 0.6 in the five where those were compared, while another choice of orbitals often changes a share by 10 to 60% of itself."}, "notes": ["Our DFT code projects the states on free atoms' orbitals, made orthogonal by Löwdin's method, and our own script averages over energy, so counts and shares are approximate.", "A shell's centre is the mean energy of the middle 80% of its filled states, over all its element's atoms, and its marks are the means around their 10% and 90% points. Its count includes its share of the bonds, so a formally empty shell has one too.", "What a shell has below the lowest energy that is counted, as in the 2s bands of N, O and F, is left out, so its count can be short.", "Energies are from the valence-band top, and states are counted down to −12 eV. A shell may have gaps between its marks, so its centre is a mean and needn't be a level. Weight in a distant band can pull a mark far out, and the centre too.", "The U lowers the filled states of the shell that it acts on and raises the empty ones, so these figures depend on its size.", "The shares of the highest filled and the lowest empty state are means over any states that are degenerate with them. Those within 0.3 eV can differ, since a flatter band nearby can outweigh that state.", "The rest of the states lies in shells that aren't named, such as most elements' outer s, or in no orbital, as between the atoms. Most metals' empty p shells aren't projected on, so their neighbours' counts and shares take in part of that weight.", "The empty d shell of Sr is projected on for the shares, and not for the counts.", "The d shell of Sr is wide enough to take in part of the neighbours' states, so its weight in the filled states can be too high.", "The remaining notes are on the crystal's structure and ground state.", "In our tests on ten oxides and oxychlorides of divalent Cu, the gap in r²SCAN with a U missed measured ones by 0.4 eV on average, and was from 1.0 too narrow to 0.4 too wide.", "r²SCAN+U can choose the wrong magnetic order, or give one to a crystal that really has none."], "caution": "The crystal's structure or ground state is in some doubt; see the notes after the results.", "structure": {"cell": {"a": 7.809, "c": 15.006}, "sites": [["Sr", "4e", 0, 0, 0.1284], ["Sr", "4e", 0, 0, 0.3516], ["Sr", "8g", 0, 0.5, 0.1357], ["Cu", "8f", 0.25, 0.25, 0.25], ["C", "8h", 0.2449, 0.2641, 0], ["O", "8h", 0.0789, 0.2659, 0], ["O", "16i", 0.0001, 0.2499, 0.2394], ["O", "16i", 0.1744, 0.2367, 0.4256]], "relaxed_in": "r²SCAN+U (U = 3 eV on Cu)", "starting_structure": "a calculated one from the Alexandria database"}, "values": {"filled_shells": {"Cu 3d": {"electrons_per_atom": 9.2, "centre_eV": -3.7, "lower_mark_eV": -5.3, "upper_mark_eV": -1.5}, "C 2p": {"electrons_per_atom": 1.4, "centre_eV": -7.39, "lower_mark_eV": -7.9, "upper_mark_eV": -6.8}, "O 2p": {"electrons_per_atom": 5.0, "centre_eV": -3.54, "lower_mark_eV": -7.8, "upper_mark_eV": -1.2}}, "shares_within_0.3_eV_of_the_valence_band_top_percent": {"O 2p": 75, "Cu 3d": 21, "Sr 4d": 1, "the rest": 4}, "shares_within_0.3_eV_of_the_conduction_band_bottom_percent": {"Cu 3d": 66, "O 2p": 19, "Sr 4d": 1, "the rest": 14}, "shares_of_the_highest_filled_state_percent": {"O 2p": 77, "Cu 3d": 19, "the rest": 3}, "shares_of_the_lowest_empty_state_percent": {"Cu 3d": 69, "O 2p": 14, "Sr 4d": 1, "the rest": 16}}, "ground_state": {"method": "r²SCAN+U", "program": "our DFT code", "energy_above_hull_meV_per_atom": 19, "magnetic_order": "antiferromagnetic"}, "notes_on_the_results": {"notes": ["The remaining notes are on the crystal's structure and ground state.", "The electrons with a U may settle in several states, and this is the lowest that a search found in this cell."]}, "run_times": {"this_property": ["Our DFT code, r²SCAN+U single point with density of states, 2 runs (36 atoms, 4×4×4 k-mesh, 8×8×8 k-mesh for the density of states, spin-polarised): 3.4 to 19 min each on 16 vCPUs.", "Of these, the runs added for the analysis of the shells (methods run: r²SCAN+U) used 5.2 vCPU-hours.", "Of these, the runs added for the analysis of the band edges (methods run: r²SCAN+U) used 54 vCPU-minutes.", "A calculation may also rest on runs that weren't added for it."]}}